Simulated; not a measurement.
{"formula": "Na4LiBr5", "space_group": "R-3m", "property": "refractive index and optical absorption", "method": {"name": "r²SCAN+rVV10 by independent particles, moved to HSE06's gap, without excitons, local fields, phonons or spin–orbit coupling", "program": "dft", "known_error": "In our tests on 54 crystals with direct gaps over 1.2 eV, it missed the refractive index measured below the gap by 3% on average, while Abbe numbers were about a quarter too high, and absorption near the edge was often only half the measured."}, "notes": ["The onsets rest on HSE06's gap, which is too narrow in such halides, and leave out excitons, which lower a real edge and so take back part of that error. In our tests on five, that gap lay from 1.5 eV under the measured edge of absorption to 0.3 above it.", "The remaining notes are on the crystal's structure and ground state.", "The gap of a halide in r²SCAN+rVV10 is typically 25 to 35% too narrow, by our tests."], "caution": "Some of these results are doubtful; see the notes after them.", "values": {"refractive_index_at_long_wavelengths": 1.71, "electronic_permittivity": 2.94, "refractive_index_at_589_nm": 1.74, "birefringence_at_long_wavelengths": 0.0, "birefringence_at_589_nm": 0.001, "abbe_number": 37, "onset_of_direct_absorption_at_1_per_μm_eV": 5.59, "onset_above_band_gap_eV": 0.01, "onset_of_direct_absorption_at_10_per_μm_eV": 6.33, "direct_absorption_at_589_nm_per_μm": 0, "efficiency_of_an_ideal_solar_cell_0.5_μm_thick_by_direct_absorption_percent": 0.0}, "structure": {"cell": {"a": 4.1, "c": 50.563}, "sites": [["Na", "6c", 0, 0, 0.2009], ["Na", "6c", 0, 0, 0.3974], ["Li", "3a", 0, 0, 0], ["Br", "3b", 0, 0, 0.5], ["Br", "6c", 0, 0, 0.0983], ["Br", "6c", 0, 0, 0.3036]], "relaxed_in": "r²SCAN+rVV10", "starting_structure": "a calculated one from the Alexandria database"}, "ground_state": {"method": "r²SCAN+rVV10", "program": "dft", "energy_above_hull_meV_per_atom": 7, "magnetic_order": "none"}, "notes_on_the_results": {"notes": ["Every transition is moved up by 0.49 eV, which makes the least direct gap 5.58 eV, as in HSE06. That is also its band gap.", "The transition across r²SCAN+rVV10's least direct gap, at Γ, is allowed: its Kane energy 2|p|²/m is 10.78 eV, as a mean over polarisations. That is summed over the 3 transitions within about 0.03 eV of the lowest.", "Up to 13 eV, the mean ε₂, smoothed by 0.1 eV, has peaks of 6.9 at 8.8 eV and 6.0 at 10.6 eV.", "Spin–orbit coupling, which is left out, narrows the least direct gap by 0.18 eV, and may move the onsets by as much."]}, "run_times": {"this_property": ["HSE06 single point with band energies (10 atoms, 25 k-points, bands at 3 k-points): 17 s on 16 vCPUs (Intel Xeon).", "r²SCAN+rVV10 single point with independent-particle optics (10 atoms, 100 k-points, 83 bands, k·p interpolation between the k-points): 60 s on 4 vCPUs (Intel Xeon).", "r²SCAN+rVV10 single point with independent-particle optics (10 atoms, 100 k-points, 1 k-point for the optics, 26 empty bands): 31 s on 4 vCPUs (Intel Xeon).", "Together these used 11 vCPU-minutes."]}}